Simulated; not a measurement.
{"formula": "IOF3", "space_group": "P2_12_12_1", "property": "lattice thermal conductivity", "of": {"temperature_K": 600}, "method": {"name": "the phonons' Boltzmann equation with three-phonon, four-phonon and isotope scattering, and wave-like tunnelling between branches, on forces from r²SCAN+rVV10", "program": "The DFT code, phono3py 4.13 and FourPhonon 1.3, with our own scripts for the force constants", "known_error": "In our tests near 300 K, some in PBEsol, crystals that were too anharmonic for this method or had imaginary modes came out at 0.3 to 4 times the measured value."}, "notes": ["The crystal is taken as perfectly ordered, and any mixing of its elements on one kind of site, as in a solid solution, would usually lower the conductivity, and greatly if their masses differ widely.", "An element's sites are numbered in the order in which the structure lists them.", "Wavevectors q are in the reciprocal axes of the conventional cell.", "The values leave out spin–orbit coupling.", "The remaining notes are on the crystal's structure and ground state.", "The gap of a halide in r²SCAN+rVV10 is typically 25 to 35% too narrow, by our tests.", "With spin–orbit coupling a gap in r²SCAN+rVV10 is usually too narrow, so it needn't be nearer the real one than the gap without."], "caution": "Some of these results are doubtful; see the notes after them.", "values": {"conductivity_W_per_m_K": null}, "structure": {"cell": {"a": 4.954, "b": 5.37, "c": 11.132}, "sites": [["I", "4a", 0.1563, 0.0667, 0.0903], ["O", "4a", 0.1854, 0.6578, 0.5315], ["F", "4a", 0.0335, 0.2813, 0.2197], ["F", "4a", 0.038, 0.0081, 0.6839], ["F", "4a", 0.1787, 0.1222, 0.4611]], "relaxed_in": "r²SCAN+rVV10", "starting_structure": "a calculated one from the Materials Project"}, "ground_state": {"method": "r²SCAN+rVV10", "program": "dft", "energy_above_hull_meV_per_atom": 6, "magnetic_order": "none"}, "notes_on_the_results": {"notes": ["The conductivity isn't settled, since at 600 K the calculated widths of its phonons are on average 18.5% of their frequencies, counting none as over 100%, and we trust this perturbation theory only up to 8%. Without four-phonon scattering, whose calculated rates are unsure once they are so high, the mean width would be 7.9%. The fitted force constants give no imaginary phonon.", "Much of the heat would pass by tunnelling between modes, which this method overestimates in a crystal of weakly bound layers, chains or molecules. The solution itself came to 0.65 W/(m K), as a mean over directions. That and the figures below may be far off, and count as no values. In our tests, crystals that were too anharmonic mostly came out at 0.4 to 0.9 times their measured conductivities, but CuI at 4 times. The force constants were fitted to the forces in 70 randomly displaced supercells, with Born charges found by perturbation theory with r²SCAN.", "By direction, the solution came to 0.78 W/(m K) along a, 0.55 along b and 0.63 along c. The lowest isn't settled, since much of it is tunnelling between modes, which this method overestimates across weakly bound layers or chains. The middle principal value, 0.63, may be too high, since 75% of it is tunnelling between modes, which this method overestimates across weakly bound chains or molecules.", "The heat capacity is 2.64 MJ/(m³ K). In displacements as large as classical thermal motion's, the cubic forces are 22% of the harmonic ones. The strongest bonds set that figure, which says little of a loosely held atom. Over all the modes, most of which carry little heat, the phonons' widths are on average 18.5% of their frequencies, and would be 7.9% without four-phonon scattering. Four-phonon collisions make 41% of the scattering of those that carry the heat.", "Half of the heat is carried by phonons below 62 cm⁻¹, and nine tenths below 739, in a spectrum that reaches 845 and whose widest gap runs from 629 to 711. Half is carried by free paths of over 0.68 nm, in modes that hold 3.9% of the heat capacity. Half is carried by phonons that are faster than 1.6 km/s, and half by those that live longer than 0.36 ps. These medians follow whichever modes still carry the heat, so more scattering can raise them.", "By frequency, in steps of 100 cm⁻¹ from zero, the shares of the heat are 53, 5, 4, 11, 4, 7, 2 and 12%, with 2% above 800. By branch, counted from the lowest at each wavevector, the first 6 carry 15, 15, 12, 3, 4 and 2%, and the other 54 together 49%.", "These are the 8 modes with the largest shares of the heat on this mesh of 405 wavevectors, each with its number of equivalent wavevectors, its frequency, speed and lifetime, and their joint share: branch 3 at q = (1/9, 0, 0), ×2, 19 cm⁻¹, 2.5 km/s, 4.1 ps, 1.6%; branch 3 at q = (0, 1/9, 0), ×2, 18 cm⁻¹, 2.5 km/s, 4.3 ps, 1.6%; branch 2 at q = (0, 0, 1/5), ×2, 15 cm⁻¹, 2.3 km/s, 5.7 ps, 1.4%; branch 2 at q = (0, 1/9, 0), ×2, 16 cm⁻¹, 2.1 km/s, 5.0 ps, 1.3%; branch 1 at q = (0, 1/9, 1/5), ×4, 13 cm⁻¹, 1.4 km/s, 7.0 ps, 1.2%; branch 2 at q = (1/9, 1/9, 1/5), ×8, 19 cm⁻¹, 1.6 km/s, 2.6 ps, 1.2%; branch 3 at q = (1/9, 1/9, 0), ×4, 30 cm⁻¹, 2.7 km/s, 1.6 ps, 1.2%; branch 1 at q = (1/9, 1/9, 0), ×4, 12 cm⁻¹, 1.4 km/s, 6.2 ps, 1.2%. The modes nearest Γ also stand for the longer waves that the mesh misses, so their shares, and those of the lowest frequencies, depend on the mesh. The four-phonon rates are sampled at random, so the lifetime and share of a mode that is scattered mostly that way can be far off.", "It would be 37% higher without four-phonon scattering, the same with one isotope of each element, and 1% lower by relaxation times, which treat every collision as resisting the flow. Tunnelling between modes gives 65% of it, or 0.43 W/(m K), which is left out of the shares of the heat above. Our own correction for the longest sound waves, which phono3py's mesh samples poorly, gives 3% of the conductivity. In grains of 100 nm, whose walls scatter every phonon, it is 0.65 W/(m K), or 100% as much. That includes 0.43 W/(m K) of tunnelling, which was calculated again with the walls' scattering added to the modes' widths. Of the heat in those grains, tunnelling aside, half is carried below 69 cm⁻¹ and nine tenths below 740, and the lowest three branches carry 41%. Tunnelling isn't calculated again for the mean values without four-phonon scattering and with one isotope of each element, but is held at 0.43 W/(m K).", "By the fitted force constants, the lowest optical mode at Γ is 32 cm⁻¹, moving the atoms mostly along a, with 61% of its kinetic energy on I, 27% on F (17% on F3) and 12% on O; and the lowest mode of the waves that double the cell, at q = (0, 0, 1/2), is 22 cm⁻¹, moving the atoms mostly along a, with 63% of its kinetic energy on I and 28% on F (12% on F3). Under 40 cm⁻¹ the fit can be off by tens of cm⁻¹, and can hide a weak instability. A mode can be low because its atoms are heavy, so these shares needn't show which atom is held most loosely.", "At 600 K its phonons are strongly damped. Heat then also shifts their frequencies, which is left out, and can change the value by a third or more.", "A separate calculation of its harmonic spectrum, by frozen waves, found no imaginary mode at its own wavevectors.", "The remaining notes are on the crystal's structure and ground state.", "Learned potentials relaxed some other structures of this formula and put them higher, and DFT didn't calculate them, so one may still be lower."]}, "run_times": {"this_property": ["Drawing of randomly displaced supercells: 2 s on 4 vCPUs (AMD EPYC).", "r²SCAN+rVV10 single point, 74 runs: from 6 s (80 atoms, 2 k-points) to 36 s (100 atoms, 2×2×2 k-mesh) on 16 vCPUs, summing to 15 min.", "r²SCAN DFPT permittivity and Born charges with their ground state (20 atoms, 32 k-points, further k-points of its own for the field's response): 19 s on 16 vCPUs (AMD EPYC).", "phono3py and FourPhonon, phonon Boltzmann transport with three-phonon scattering and randomly sampled four-phonon processes, after a fit of force constants to given forces (20 atoms, 405 three-phonon q-points): 5.7 min on 16 vCPUs (AMD EPYC).", "Together these used 5.6 vCPU-hours."]}}